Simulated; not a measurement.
{"formula": "SrPd4SnP2", "space_group": "P4/mmm", "property": "electric field gradients and quadrupole couplings", "method": {"name": "r²SCAN", "program": "our DFT code", "known_error": "In our tests on 74 crystals, 83 quadrupole couplings of various elements lay typically 10% from the measured ones, and within 25% four times in five, though small ones can be far off."}, "notes": ["The gradients are for atoms at rest. Vzz is the tensor's principal value of largest size. A coupling is the size of eQVzz/h, for the isotope's tabulated quadrupole moment Q (Stone, IAEA, INDC(NDS)-0833, 2021).", "Spin–orbit coupling is left out, which can move the gradients at and beside Sn. In our tests it moved some heavy elements' by next to nothing, and Bi's in Bi₂Se₃ by over half."], "caution": "Some of these results are doubtful; see the notes after them.", "structure": {"cell": {"a": 4.292, "c": 7.932}, "sites": [["Sr", "1a", 0, 0, 0], ["Pd", "4i", 0, 0.5, 0.2963], ["Sn", "1b", 0, 0, 0.5], ["P", "2h", 0.5, 0.5, 0.1435]], "relaxed_in": "r²SCAN", "starting_structure": "a calculated one from the Alexandria database"}, "values": {"sites": {"Sr": {"Vzz_1e21_V_per_m2": -2.69, "asymmetry": 0.0, "Vzz_axis": "along c", "isotope": "87Sr", "quadrupole_coupling_size_MHz": 19.8, "highest_NQR_line_MHz": 3.31}, "Pd": {"Vzz_1e21_V_per_m2": null}, "Sn": {"Vzz_1e21_V_per_m2": 1.08, "asymmetry": 0.0}, "P": {"Vzz_1e21_V_per_m2": 5.87, "asymmetry": 0.0}}}, "ground_state": {"method": "r²SCAN", "program": "our DFT code", "energy_above_hull_meV_per_atom": 49, "magnetic_order": "none"}, "repeats": [{"of": "a calculation of field gradients", "report": ["Where the record gives no value, any figure that this repeat has for it isn't a value either.", "Electric field gradients at Sr, by VASP in r²SCAN, for the crystal at rest. Vzz is the tensor's principal value of largest size, in 10²¹ V/m², and η its asymmetry. C_Q is the size of eQVzz/h, for ⁸⁷Sr, which has spin 9/2 and Q = +305 mb. Every atom is held where it was in our DFT code's calculation of the field gradients.", "Sr: Vzz = −2.92 along c and η = 0, so ⁸⁷Sr has C_Q = 21.6 MHz and its highest NQR line at 3.59 MHz.", "Vzz at other sites: Pd −5.35, Sn +1.05, P +5.81. Vzz at Pd is unsure, since it's what is left of large parts that cancel, on which our codes have disagreed.", "Spin–orbit coupling is left out, which can move the gradients at and beside Sn.", "In our tests in r²SCAN, gradients of over 10²¹ V/m² differed between the two codes by 2.5% in the median, and by 14% or more at one site in ten.", "The number of sites follows from the structure, which the repeat holds, so it isn't checked."]}], "notes_on_the_results": {"notes": ["In 10²¹ V/m², Vzz comes out as −5.59 (asymmetry 0.11) at Pd. That isn't given as a value, since it's what is left of large parts that cancel, on which our codes have disagreed.", "At Sn and P, a coarser mesh of k-points may change the gradient by up to a quarter, or by 0.04 × 10²¹ V/m² where it is small."]}, "run_times": {"this_property": ["Our DFT code, r²SCAN single point with electric field gradients (8 atoms, 2,700 k-points): 14 s on 16 vCPUs (AMD EPYC).", "Our DFT code, r²SCAN single point with electric field gradients (8 atoms, 1,280 k-points): 27 s on 4 vCPUs (AMD EPYC).", "Together these used 5.5 vCPU-minutes."]}}